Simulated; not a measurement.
{"formula": "Sc4Ni2RhAu", "space_group": "R-3m", "property": "plasma frequency and Fermi velocity", "method": {"name": "r²SCAN", "program": "The DFT code and BoltzTraP2 26.3.1", "known_error": "In our tests on 28 metals, its plasma frequencies missed the measured ones by 13% in the median and were mostly too high, most of all in the magnets Fe and FeSn, at 1.7 and 2.6 times the measured."}, "notes": ["BoltzTraP2 interpolated the bands from 1248 irreducible k-points. The sums over the Fermi surface are at 300 K, without spin–orbit coupling. The plasma frequency is Drude's, unscreened. All electrons are taken to have one mean free path λ, which isn't calculated. Correlations that make electrons heavier are left out."], "values": {"plasma_frequency_eV": 5.47, "rms_fermi_velocity_1e5_m_per_s": 5.62, "resistivity_times_mean_free_path_1e-16_ohm_m2": 9.7, "lowest_plasma_frequency_eV": 5.33, "highest_plasma_frequency_eV": 5.53, "resistivity_times_mean_free_path_along_best_axis_1e-16_ohm_m2": 9.5, "resistivity_times_mean_free_path_along_worst_axis_1e-16_ohm_m2": 10.1}, "structure": {"cell": {"a": 4.564, "c": 22.507}, "sites": [["Sc", "6c", 0, 0, 0.1211], ["Sc", "6c", 0, 0, 0.3723], ["Ni", "6c", 0, 0, 0.2532], ["Rh", "3a", 0, 0, 0], ["Au", "3b", 0, 0, 0.5]], "relaxed_in": "r²SCAN", "starting_structure": "a calculated one from the Alexandria database"}, "ground_state": {"method": "r²SCAN", "program": "dft", "energy_above_hull_meV_per_atom": 33, "magnetic_order": "none"}, "notes_on_the_results": {"notes": ["The plasma frequency is 5.53 eV in the ab plane and 5.33 along c, with a root mean square of 5.47. On their own k-mesh, these sums have 0.61 states per eV and atom at the Fermi level.", "The resistivity times λ is 9.50 × 10⁻¹⁶ Ω m² in the ab plane and 10.1 along c, with a harmonic mean of 9.70."]}, "run_times": {"this_property": ["r²SCAN single point with band energies (8 atoms, 392 k-points, bands at 58 k-points): 17 s on 4 vCPUs (AMD EPYC).", "r²SCAN single point with band energies, 6 runs (8 atoms, 392 k-points): from 9 s (bands at 169 k-points) to 21 s (bands at 1,248 k-points) on 16 vCPUs (AMD EPYC), summing to 89 s.", "BoltzTraP2, band interpolation and Boltzmann transport, 4 runs (8 atoms): from 8 s (5 bands, 58 irreducible k-points) to 16 s (6 bands, 1,248 irreducible k-points) on 4 vCPUs (AMD EPYC), summing to 41 s.", "Together these used 28 vCPU-minutes."]}}